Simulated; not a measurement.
{"formula": "Sc6GaTe3S2", "space_group": "C2/m", "property": "Bader charges", "method": {"name": "r²SCAN, with Bader's analysis of the density", "program": "our DFT code", "known_error": "In our tests on over 100 crystals, our DFT code's and VASP's mean charges of an element differed by 0.01 e in the median, and by about 0.3 e at most, in perchlorates, where our DFT code's match a calculation with all the electrons."}, "notes": ["A Bader charge is not an oxidation state: in a salt it's usually smaller, and in an alloy it also counts how the atoms share the space.", "Our own script averages the atoms' charges, and gives any maximum of the density on a bond between two like atoms of a non-metal or metalloid to those atoms.", "Electrons between the atoms, as in an electride, count as an atom's unless the density has a maximum there.", "The values leave out spin–orbit coupling."], "structure": {"cell": {"a": 6.794, "b": 11.751, "c": 7.005, "beta": 108.82}, "sites": [["Sc", "4i", 0.2642, 0, 0.7911], ["Sc", "8j", 0.2366, 0.1668, 0.2107], ["Ga", "2a", 0, 0, 0], ["Te", "2d", 0, 0.5, 0.5], ["Te", "4h", 0, 0.1661, 0.5], ["S", "4g", 0, 0.3333, 0]], "relaxed_in": "r²SCAN", "starting_structure": "a calculated one from the Alexandria database"}, "values": {"mean_charges_e": {"Sc": 1.57, "Ga": -2.07, "Te": -1.34, "S": -1.65}, "mean_basin_volumes_Å3": {"Sc": 11.9, "Ga": 30.8, "Te": 36.2, "S": 26.9}}, "ground_state": {"method": "r²SCAN", "program": "our DFT code", "energy_above_hull_meV_per_atom": 44, "magnetic_order": "none"}, "run_times": {"this_property": ["Our DFT code, r²SCAN single point with Bader charges (12 atoms, 360 k-points): 18 s on 16 vCPUs (AMD EPYC)."]}}